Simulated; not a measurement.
{"formula": "CoPt2", "space_group": "Cm", "property": "relaxed structure and formation energy", "method": {"name": "r²SCAN", "program": "our DFT code", "known_error": "On magnetic metals in our tests, it missed measured formation enthalpies by 0.08 eV per atom and volumes by 2% on average. Its competing phases and elements may have used any of our builds. Put on one zero, their energies agreed within 0.13 meV per atom in nine of ten, but about one magnetic run in fifty ended in another state."}, "notes": ["A learned potential took the relaxation's first steps, and DFT finished it. No distortion of lower symmetry was looked for, except any that an order of spins or orbitals brings, so the crystal may be unstable against one.", "The values with spin–orbit coupling rest on a further run, with no atom moved and the spins started along c. All the others leave it out. In our tests on six compounds, our DFT code and VASP differed by 0.01 eV per atom on average in the coupling's effect on the formation energy.", "The hull is built from a list of measured and predicted phases of these elements, in the same method. Most of those were relaxed by a learned potential and then loosely by DFT, which in a few left the potential's cell as it was.", "In our tests the cohesive energies of 22 transition metals missed by 0.4 eV per atom on average, and a compound carries its elements' errors in proportion.", "The states at the Fermi level are averaged over about 0.1 eV.", "A label such as Co1 counts that element's sites, in the structure's order.", "The formation energy is relative to ferromagnetic fcc Co (lower in r²SCAN than its usual form) and fcc Pt.", "r²SCAN puts the magnetic metals Cr, Fe and Co too low in energy beside many of their compounds, so one that has been made can seem unstable, most of all where that element is among its competing phases. In our tests, the formation energies of CoSb, Co₂P, Zr₂Co, HfCo₂, FeGe, FeSi and Cr₃Si lay about 0.1 to 0.2 eV per atom above measured ones, but those of Pt's alloys with Cr or Fe (CrPt₃, FePt, FePt₃ and Fe₃Pt) lay about as far below.", "r²SCAN can give a metal moments that are too large, or that the real one lacks, and can choose the wrong order."], "structure": {"cell": {"a": 10.127, "b": 2.722, "c": 6.397, "beta": 104.86}, "sites": [["Co", "2a", 0, 0, 0], ["Co", "2a", 0.3345, 0, 0.6697], ["Pt", "2a", 0.0464, 0, 0.6259], ["Pt", "2a", 0.3946, 0, 0.2744], ["Pt", "2a", 0.6711, 0, 0.3442], ["Pt", "2a", 0.7287, 0, 0.9405]], "relaxed_in": "r²SCAN", "before_relaxation": {"source": "a calculated one from the Alexandria database", "space_group": "Cm", "cell": {"a": 10.142, "b": 2.738, "c": 6.453, "beta": 105.06}, "sites": [["Co", "2a", 0, 0, 0], ["Co", "2a", 0.3401, 0, 0.684], ["Pt", "2a", 0.0505, 0, 0.6273], ["Pt", "2a", 0.3969, 0, 0.2784], ["Pt", "2a", 0.6739, 0, 0.3477], ["Pt", "2a", 0.7277, 0, 0.9459]]}}, "values": {"formation_energy_eV_per_atom": -0.051, "energy_above_hull_meV_per_atom": 101, "cohesive_energy_eV_per_atom": 5.41, "band_gap_eV": 0.0, "states_at_fermi_level_per_eV_per_atom": 0.74, "unenhanced_sommerfeld_coefficient_mJ_per_K2_per_mol_of_atoms": 1.75, "density_g_per_cm3": 17.5, "volume_Å3_per_atom": 14.21, "magnetic_order": "ferromagnetic", "kind_of_order_is_decided_in_this_method": true, "net_moment_μB_per_formula_unit": 2.87, "formation_energy_with_spin_orbit_eV_per_atom": -0.038, "band_gap_with_spin_orbit_eV": 0.0, "states_at_fermi_level_with_spin_orbit_per_eV_per_atom": 0.79, "dimensions_of_bonding": 3, "is_polar": true, "nearest_neighbours_Å": {"Co–Pt": 2.55}, "neighbours": {"Co1": "8 Pt at 2.55 to 2.80 Å and 4 Co (2 at 2.70 and 2 at 2.72 Å) [anticuboctahedron]", "Co2": "8 Pt at 2.62 to 2.86 Å and 4 Co (2 at 2.70 and 2 at 2.72 Å) [anticuboctahedron]", "Pt1": "4 Co (1 at 2.55, 2 at 2.62 and 1 at 2.86 Å) and 8 Pt (4 at 2.72, 2 at 2.74 and 2 at 2.80 Å) [anticuboctahedron]", "Pt2": "3 Co (2 at 2.65 and 1 at 2.75 Å) and 9 Pt (5 at 2.72, 2 at 2.74 and 2 at 2.77 Å) [anticuboctahedron]", "Pt3": "4 Co (2 at 2.68 and 2 at 2.78 Å) and 8 Pt at 2.72 to 2.80 Å [anticuboctahedron]", "Pt4": "5 Co (2 at 2.64, 1 at 2.67 and 2 at 2.80 Å) and 7 Pt (6 at 2.72 and 1 at 2.79 Å) [anticuboctahedron]"}, "lowest_mixture_of_other_formulas": [{"formula": "Co3Pt5", "space_group": "P4/mmm", "share_of_atoms": 0.727, "formation_energy_eV_per_atom": -0.149, "structure_is_from": "Alexandria"}, {"formula": "Co2Pt7", "space_group": "Fmmm", "share_of_atoms": 0.273, "formation_energy_eV_per_atom": -0.123, "structure_is_by_analogy": true}], "energy_above_that_mixture_meV_per_atom": 90}, "notes_on_the_results": {"notes": ["The crystal lies 101 meV per atom above another structure of this formula, one from Alexandria in space group I4/mmm. That structure has a formation energy of −0.152 eV per atom and 14.0 Å³ per atom, and is listed with 3 atoms in its primitive cell. On its own mesh of k-points, that structure's gap is zero in r²SCAN."]}, "run_times": {"relaxation_and_ground_state": ["The learned potential PET-OMat, first guess at the structure, which DFT may not use (6 atoms): 11 s on 4 vCPUs (AMD EPYC).", "Our DFT code, r²SCAN single point, 6 runs (6 atoms): from 43 s (120 k-points, spin-polarised) to 1.8 min (480 k-points, spin-polarised, light settings) on 4 vCPUs (Intel Xeon), summing to 7.3 min.", "Our DFT code, r²SCAN single point, 14 runs (spin-polarised): from 9 s (6 atoms, 648 k-points, light settings) to 4.0 min (24 atoms, 144 k-points, light settings) on 16 vCPUs, summing to 18 min.", "Our DFT code, r²SCAN relaxation, 5 runs (spin-polarised): from 32 s (12 atoms, 225 k-points, 5 steps) to 3.3 min (12 atoms, 245 k-points, 7 steps) on 16 vCPUs, summing to 9.0 min.", "Our DFT code, r²SCAN single point with band energies, 2 runs (6 atoms, 1,120 k-points, bands at 363 k-points, spin-polarised): 88 to 89 s each on 16 vCPUs (Intel Xeon).", "Our DFT code, r²SCAN single point with density of states (6 atoms, 240 k-points, 1,920-point k-mesh for the density of states, spin-polarised): 45 s on 16 vCPUs (Intel Xeon).", "Our DFT code, r²SCAN+SOC single point with density of states (6 atoms, 240 k-points, 1,920-point k-mesh for the density of states): 2.5 min on 16 vCPUs (Intel Xeon).", "Together these used 9.2 vCPU-hours."]}}